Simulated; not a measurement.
{"film": "amorphous MgAl₂O₄", "guest": "Zr", "charge": "+4", "method": "Plane-wave PAW DFT in our DFT code, at Γ, in fixed periodic cells with one added atom of the guest. Many starts were proposed by a learned potential, and r²SCAN found every structure here, with a cutoff of 330 eV, coarse grids and a held total spin. Energies are single points at those structures, with a free spin and the program's search for lower electronic states, in r²SCAN, r²SCAN+rVV10 and PBEsol at 570 eV, and in HSE06 and DD-PBE0 at 510 eV. (The cutoffs are smooth, and the program's warnings quote their upper ends, 10% higher.) Another method may prefer another site, spin or path than r²SCAN's. DD-PBE0 is PBE0 with 1/ε∞ of exact exchange, here 0.36. A full shell with a wide gap was tested for a magnetic state only in r²SCAN. There is no spin–orbit coupling, and no thermal or zero-point term. A cell's highest filled and lowest empty Kohn–Sham levels are given where they lie at the guest, shifted for its images, which can put them outside the gap.", "cells": "The film is modelled by 6 periodic cells, with no surface, which were chosen from 8 for a low energy and a wide gap. First the learned potential PET-MAD-S 1.6 quenched them from the melt at a median rate of about 60 K/ps, with springs to keep hot anions from pairing. r²SCAN, in an earlier build of our DFT code, then aged each by keeping whichever of over 100 local disturbances lowered it, and r²SCAN+rVV10 relaxed it to zero stress. This record uses 2 of them.", "check_against_measurements": "This film and charge haven't been checked. In the method's main check, which it missed, singly charged ions' barriers in SiO₂ and As₂Se₃ were about a quarter too low. Six looser comparisons were from 56% too low to 31% too high, and four disputed or doubtful measurements were missed by factors of 2 to 9.", "known_errors": "Cells' barriers scatter by a median 21% of their mean. A missed chain leaves a barrier too high, and a missed site too low. Searched twice as hard from another seed, 11 barriers under 2.8 eV moved by a mean of 7% (37% at worst). Higher ones are usually too high: 11 moved by a mean of 12% (39% at worst), mostly downwards. The RPA, at r²SCAN's structures, differed from 113 full shells' barriers by a mean of 4%, and VASP's r²SCAN from 14 barriers by 1%. In cells four times as large, 9 barriers at charge +1 moved by a mean of 1.4%, and 3 other saddles weren't found again. Real films have rarer and deeper traps, and other defects, than a few small cells do.", "film_alone": {"atoms_in_a_cell": {"Al": 30, "Mg": 15, "O": 60}, "density_g_per_cm3": 3.11, "r²SCAN_permittivity_at_Γ_as_a_median_of_three_cells": {"static": 8.49, "optical": 2.79}, "gap_at_Γ_eV": {"r²SCAN": 4.29, "r²SCAN+rVV10": 4.22, "PBEsol": 3.54, "HSE06": 5.33, "DD-PBE0": 7.17}}, "definitions": "A cell's barrier is the highest top on the lowest chain of hops found that takes the guest from its lowest site to a site at least 10 Å away, and counts from the lowest site. The search, in r²SCAN, pulled the guest from the low sites in many directions, ran elastic bands between some of them, converged the saddles that mattered, and relaxed to both sides of each. The other methods were run only at the first site and r²SCAN's one or two highest tops, so they can miss their own highest. It's that atom's own barrier, with no field and no other defect. The charge is the whole cell's, and the barrier has no correction for its images. The film's strain energy is that of its atoms as they stand, with the guest taken away, over the untouched film. Its lasting change compares the last site with the first, each emptied and relaxed. Two of the film's atoms count as bonded up to 0.33 Å over their covalent radii's sum, unless both are Si, Ge, B or P and they share two or more N, O or C neighbours. A bond is listed as broken or made only if their distance also changes by over 0.5 Å, and a metal's contacts with metals, Si or Ge aren't listed.", "this_charge's_mean_energy_over_the_stablest_at_mid-gap_eV": {"r²SCAN": 0.0, "HSE06": 0.0}, "mean_barrier_eV": {"r²SCAN": 4.29, "r²SCAN+rVV10": 4.29, "PBEsol": 4.13, "HSE06": 4.37, "DD-PBE0": 4.52}, "methods_spread_percent_of_r²SCAN's": 9, "methods_agree_on_the_cells'_order": true, "rates": {"about": "log₁₀ of the rate a second of such a move, from each method's mean barrier, with an assumed prefactor of 10¹³ a second, no field, and the film and the charge unchanged. An error of 0.2 eV is 1.5 powers of ten at 400 °C.", "100 °C": {"r²SCAN": -44.9, "r²SCAN+rVV10": -44.9, "PBEsol": -42.8, "HSE06": -46.0, "DD-PBE0": -48.0, "r²SCAN's_slowest_and_fastest_cells": [-52.0, -37.9]}, "400 °C": {"r²SCAN": -19.1, "r²SCAN+rVV10": -19.1, "PBEsol": -17.9, "HSE06": -19.7, "DD-PBE0": -20.8, "r²SCAN's_slowest_and_fastest_cells": [-23.0, -15.2]}}, "by_cell": {"cell 1": {"search": "10 paths that a learned potential proposed, 185 pulls and 12 bands met 141 sites and 38 converged saddles, in 10,623 force calls, of which the last 5,012 gained little or nothing.", "barrier_eV": {"r²SCAN": 4.81, "r²SCAN+rVV10": 4.84, "PBEsol": 4.7, "HSE06": 4.8, "DD-PBE0": 4.84}, "r²SCAN": {"lowest_site": {"film's_bonds_changed": {"broken": {"Mg–O": 5}, "made": {"Mg–O": 7}}, "neighbours_Å": "O 2.03, O 2.09, O 2.13, O 2.17, O 2.22, O 2.25, O 2.37", "guest's_Bader_charge_e": 2.67, "cell's_moment_μB": 0, "film's_strain_energy_eV": 10.43, "atoms_within_3.6_Å_of_the_guest_xyz": "O 0.55 -0.30 -1.93; O 0.78 0.09 1.94; O -1.15 1.79 0.13; O -1.09 -1.41 1.23; O 1.52 -1.62 0.03; O -1.86 -0.58 -1.14; O 1.80 1.52 -0.18; Al 0.41 -1.70 2.39; Al -2.50 1.19 -1.05; Al 0.07 1.56 2.58; Al -0.92 -0.10 -2.94; Mg 2.17 0.84 -2.03; Mg 1.10 -2.27 -1.81; Al -3.07 -1.19 0.24; O -1.48 1.56 -2.52; O -3.35 0.59 0.48; O -1.69 1.15 2.87; O 0.67 3.04 1.75; Al 1.43 3.27 0.17; Al 3.21 1.25 0.99"}, "highest_top": {"distance_from_the_lowest_site_Å": 1.6, "film's_bonds_changed_since_then": {"broken": {"Mg–O": 6}, "made": {"Mg–O": 7}}, "neighbours_Å": "O 1.91, O 2.01, O 2.03, O 2.14, O 2.59, O 2.61, O 2.62", "guest's_Bader_charge_e": 2.57, "cell's_moment_μB": 0, "lowest_empty_level": {"over_the_film's_valence_edge_eV": 2.42, "share_on_the_guest": 0.6}, "film's_strain_energy_eV": 11.74, "atoms_within_3.6_Å_of_the_guest_xyz": "O -1.19 0.00 -1.50; O 0.75 -1.86 -0.18; O 0.51 1.96 0.12; O -0.86 0.30 1.93; O 2.07 -0.19 1.54; O 1.91 0.12 -1.78; O -1.91 -1.55 0.88; Mg -0.58 -2.31 -1.60; Al 1.92 1.65 1.35; Al 1.61 -1.96 1.40; Mg -1.17 2.18 -1.53; Mg -2.74 0.22 1.04; Al -1.27 -1.58 2.61; Mg 2.41 -1.80 -1.38; O -2.72 1.97 0.10; O 0.51 -2.09 2.77; Al -1.45 1.74 2.79"}, "hops": [{"top_eV": 4.81, "neighbours_at_the_top_Å": "O 1.91, O 2.01, O 2.03, O 2.14, O 2.59, O 2.61, O 2.62", "next_site_eV": 2.18, "neighbours_there_Å": "O 2.02, O 2.06, O 2.14, O 2.17, O 2.32, O 2.34, O 2.37", "guest_moves_Å": 6.5, "film's_largest_move_Å": 3.7, "lesser_sites_passed": 5}, {"top_eV": 4.46, "neighbours_at_the_top_Å": "O 2.03, O 2.04, O 2.10, O 2.12, O 2.15, O 2.21, O 2.92", "next_site_eV": 1.67, "neighbours_there_Å": "O 2.02, O 2.04, O 2.05, O 2.07, O 2.32, O 2.40, O 3.00", "guest_moves_Å": 0.5, "film's_largest_move_Å": 4.0, "lesser_sites_passed": 1}, {"top_eV": 3.75, "neighbours_at_the_top_Å": "O 1.95, O 2.02, O 2.03, O 2.18, O 2.22, O 2.42", "next_site_eV": 0.72, "neighbours_there_Å": "O 2.09, O 2.13, O 2.19, O 2.19, O 2.21, O 2.23, O 2.31, O 2.51", "guest_moves_Å": 3.7, "film's_largest_move_Å": 3.0, "lesser_sites_passed": 8}, {"top_eV": 4.03, "neighbours_at_the_top_Å": "O 1.92, O 1.99, O 2.15, O 2.17, O 2.30, O 2.49", "next_site_eV": 1.94, "neighbours_there_Å": "O 1.94, O 2.04, O 2.14, O 2.15, O 2.48, O 2.62, O 2.72", "guest_moves_Å": 2.3, "film's_largest_move_Å": 3.0, "lesser_sites_passed": 2}, {"top_eV": 4.05, "neighbours_at_the_top_Å": "O 1.90, O 2.01, O 2.02, O 2.04, O 2.82", "next_site_eV": 1.4, "neighbours_there_Å": "O 2.00, O 2.09, O 2.13, O 2.19, O 2.21, O 2.38, O 2.50", "guest_moves_Å": 3.6, "film's_largest_move_Å": 2.4, "lesser_sites_passed": 1}, {"top_eV": 3.38, "neighbours_at_the_top_Å": "O 1.94, O 1.99, O 2.06, O 2.10, O 2.29", "next_site_eV": 1.48, "neighbours_there_Å": "O 2.03, O 2.05, O 2.07, O 2.07, O 2.12, O 2.41", "guest_moves_Å": 2.4, "film's_largest_move_Å": 3.6}], "film's_bonds_changed_at_the_end": {"broken": {"Al–O": 2, "Mg–O": 13}, "made": {"Al–O": 2, "Mg–O": 14}}, "lasting_change_in_the_film_eV": 1.95}}, "cell 2": {"search": "9 paths that a learned potential proposed, 283 pulls and 7 bands met 227 sites and 58 converged saddles, in 17,837 force calls, of which the last 3,093 gained little or nothing.", "barrier_eV": {"r²SCAN": 3.77, "r²SCAN+rVV10": 3.73, "PBEsol": 3.57, "HSE06": 3.94, "DD-PBE0": 4.2}, "r²SCAN": {"lowest_site": {"film's_bonds_changed": {"broken": {"Al–O": 1, "Mg–O": 4}, "made": {"Al–O": 3, "Mg–O": 4}}, "neighbours_Å": "O 2.00, O 2.07, O 2.08, O 2.09, O 2.15, O 2.20", "guest's_Bader_charge_e": 2.69, "cell's_moment_μB": 0, "film's_strain_energy_eV": 11.31, "atoms_within_3.6_Å_of_the_guest_xyz": "O 0.88 0.05 1.80; O -1.69 -0.92 0.76; O 1.93 0.22 -0.76; O -0.06 2.09 0.18; O 0.41 -1.78 -1.14; O -1.49 0.62 -1.49; Al -2.92 0.18 0.08; Al 2.22 -1.69 -1.01; Al -1.42 2.44 -0.93; Mg 2.72 0.47 1.16; Al -1.24 -1.94 2.17; O 0.30 -2.69 1.64; O -2.77 1.92 0.26; Al 0.82 3.13 1.25; Al 2.67 1.12 -2.05"}, "highest_top": {"distance_from_the_lowest_site_Å": 6.9, "film's_bonds_changed_since_then": {"broken": {"Al–O": 8, "Mg–O": 10}, "made": {"Al–O": 9, "Mg–O": 9}}, "neighbours_Å": "O 1.97, O 2.06, O 2.10, O 2.18, O 2.28, O 2.71, O 2.80, O 2.97", "guest's_Bader_charge_e": 2.63, "cell's_moment_μB": 0, "lowest_empty_level": {"over_the_film's_valence_edge_eV": 2.16, "share_on_the_guest": 0.46}, "film's_strain_energy_eV": 12.0, "atoms_within_3.6_Å_of_the_guest_xyz": "O -0.31 -1.94 -0.08; O -0.38 -0.34 -2.00; O 1.72 0.58 -1.05; O -1.04 1.08 1.59; O 1.49 0.69 1.59; O 0.01 -1.43 2.30; Al 0.40 2.14 1.75; O -1.55 1.89 -1.36; Al -0.54 -2.10 -1.78; O 0.60 2.90 0.23; Al -1.31 -0.34 2.70; Al 1.16 0.56 -2.76; Al 2.95 0.72 0.43; O -2.69 -1.02 1.41; Al 1.42 -0.52 3.07; Mg -3.29 -1.03 -0.55; O 3.33 -1.01 0.33; Al -1.53 0.91 -3.05"}, "hops": [{"top_eV": 3.73, "neighbours_at_the_top_Å": "O 2.01, O 2.04, O 2.06, O 2.11, O 2.12, O 2.91", "next_site_eV": 1.69, "neighbours_there_Å": "O 2.01, O 2.02, O 2.09, O 2.11, O 2.18, O 2.68", "guest_moves_Å": 2.9, "film's_largest_move_Å": 2.6, "lesser_sites_passed": 3}, {"top_eV": 3.14, "neighbours_at_the_top_Å": "O 1.95, O 1.96, O 2.09, O 2.13, O 2.65", "next_site_eV": 1.34, "neighbours_there_Å": "O 2.01, O 2.03, O 2.04, O 2.17, O 2.24, O 2.48", "guest_moves_Å": 1.9, "film's_largest_move_Å": 1.0, "lesser_sites_passed": 1}, {"top_eV": 2.86, "neighbours_at_the_top_Å": "O 1.90, O 1.99, O 2.10, O 2.18, O 2.32, O 2.82", "next_site_eV": 2.19, "neighbours_there_Å": "O 1.92, O 1.97, O 2.13, O 2.17, O 2.20, O 2.22", "guest_moves_Å": 1.8, "film's_largest_move_Å": 0.9}, {"top_eV": 3.77, "neighbours_at_the_top_Å": "O 1.97, O 2.06, O 2.10, O 2.18, O 2.28, O 2.71, O 2.80, O 2.97", "next_site_eV": 2.07, "neighbours_there_Å": "O 1.88, O 2.08, O 2.09, O 2.10, O 2.14, O 3.01", "guest_moves_Å": 3.8, "film's_largest_move_Å": 2.5, "lesser_sites_passed": 2}, {"top_eV": 2.74, "neighbours_at_the_top_Å": "O 1.89, O 2.06, O 2.13, O 2.23, O 2.38, O 2.63", "next_site_eV": 0.59, "neighbours_there_Å": "O 2.00, O 2.06, O 2.12, O 2.22, O 2.22, O 2.28", "guest_moves_Å": 1.9, "film's_largest_move_Å": 1.2}, {"top_eV": 2.47, "neighbours_at_the_top_Å": "O 1.97, O 2.07, O 2.22, O 2.23, O 2.35, O 2.35", "next_site_eV": 2.42, "neighbours_there_Å": "O 1.96, O 2.12, O 2.21, O 2.23, O 2.24, O 2.42", "guest_moves_Å": 1.6, "film's_largest_move_Å": 1.5}], "film's_bonds_changed_at_the_end": {"broken": {"Al–O": 6, "Mg–O": 11}, "made": {"Al–O": 4, "Mg–O": 10}}, "lasting_change_in_the_film_eV": -0.88}}}, "doubts": ["Some of these results are doubtful; see the notes after them."], "notes_on_the_results": {"doubts": ["In cell 1 the guest leaves the film damaged, so a lower way probably exists, which may be a collective one."]}, "run_times": ["further relaxations at one charge, in r²SCAN at the searches' cutoff, in our DFT code, 2 runs (106 atoms): 66 to 68 s each on one H100.", "a stretch of the search for hops, in r²SCAN at the searches' cutoff, in our DFT code, 4 runs (106 atoms): 339 to 1,077 s each on one H100.", "searches for saddles and their ends with a learned potential, and not DFT, 4 runs (106 atoms): 297 to 596 s each on one shared H100.", "saddles from proposed paths, in r²SCAN at the searches' cutoff, in our DFT code, 2 runs (106 atoms): 179 to 197 s each on one H100.", "bands that could complete a lower chain, in r²SCAN at the searches' cutoff, in our DFT code (106 atoms): 65 s on one H100.", "single points in r²SCAN, with the search for lower states, in our DFT code, 8 runs (105 to 106 atoms): 107 to 507 s each on 8 vCPUs (AMD EPYC 9755).", "single points in r²SCAN, then r²SCAN+rVV10, then PBEsol, with the search for lower states, in our DFT code, 5 runs (106 atoms): 93 to 132 s each on 8 vCPUs (AMD EPYC 9755).", "single points in HSE06, then DD-PBE0, with the search for lower states, in our DFT code, 5 runs (106 atoms): 14 s each on one H100.", "relaxations of the film with the guest taken out, in r²SCAN at the searches' cutoff, in our DFT code, 2 runs (105 atoms): 339 to 342 s each on 4 vCPUs (AMD EPYC 9755)."]}